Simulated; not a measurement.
{"property": "binding energies and charge levels of a defect pair", "host": "rhombohedral LaAlO₃", "formula": "LaAlO3", "space_group": "R-3c", "defect": "N on a site of O next to Si on a site of Al", "symbol": "N_O–Si_Al", "method": "The defects' values and the gaps are calculated by DFT, and not measured. The main ones are the hybrid HSE06's, with PBE0's and r²SCAN's beside them where those were obtained. The program is the DFT code, a plane-wave PAW code, at 420 eV, with one mean-value k-point in each supercell. In every functional the cell is held at r²SCAN's lattice, and the host's sites and the distances between them are r²SCAN's. At each charge r²SCAN relaxed many starts in the small cell (sites, bonds made or broken, spins and random moves), and the best of those in the main cell. HSE06 then relaxed the best few at the charges that might be stable, with further starts where a carrier might settle on one atom. PBE0, whose gap is wider, relaxed HSE06's lowest states again. Charged cells have Kumagai and Oba's correction (Phys. Rev. B 89, 195205), by our own code, with the static permittivity. Band edges are the perfect crystal's in the same functional, a hybrid's from a coarse mesh plus r²SCAN's change to a fine one, and they aren't shifted to the measured gap. A hybrid's band edges have the atoms where its own relaxed perfect supercell has them. As a check of the size, r²SCAN's lowest structures were relaxed again in the large cell. There is no spin–orbit coupling, dispersion term or vibrational energy. Each run's spin is collinear and fixed. Open shells with no net spin were tried only on dangling bonds in a covalent crystal, or where some moments had turned over by themselves. Holes on separate anions were mostly tried only with parallel spins, so their net spin is undecided.", "known_error": "Against 60 measured levels of pairs, most of them in Si and none a deep one in an oxide, this method's HSE06 missed by 0.09 eV on average and by at most 0.42, so close levels or spins may be in the wrong order, and 14 of the 60 came out metastable or at or beyond a band's edge. Against 18 measured binding energies HSE06 missed by 0.21 eV on average and by at most 0.74, nearly always binding too strongly. Other functionals' values weren't checked against measurements. Levels in wide-gap oxides and nitrides are probably less sure, since they move with the share of exact exchange. The large cell moved about 95% of r²SCAN's levels and bindings by 0.09 eV or less, though it tends to move a layered host's further. Searching 61 defects again, with three times the random moves, found a lower state in HSE06 for 5 of them, by 0.2 to 0.5 eV, and at 7 of 183 stable charges.", "definitions": "The two parts are nearest neighbours of their kinds of site, and an interstitial lies beside its partner or on an atom beside it. A binding energy is the separate parts' energy less the pair's, so it's positive where they attract. At a fixed charge the parts share it in the cheapest way that their counted states allow, which may leave a hole (h⁺) or an electron (e⁻) to the crystal. At a given Fermi level each has its own stable charge, and electrons come and go at that level. A neutral defect is the lowest of its neutral state and its charged ones with their carriers given to the crystal, at the band's edge or self-trapped. Each charge has the lowest sites, shape and spin that were found for it, so a level may join states on unlike sites. Levels are thermodynamic. Stable charges, structures and unlabelled values are HSE06's. A level at or just beyond an edge is of a localised state, and may lie inside the real gap, above all where HSE06's is too narrow. Another functional's values are for the same charges, from its own valence band, and may lie outside its own gap. They're left out where no such state was obtained in it, or its lowest isn't counted. A state isn't counted if a carrier has over 30% of its weight spread on the far half of the atoms, so shallow, hydrogen-like levels are missing, and such a donor or acceptor shows as charged across the gap. Nor is one in which the host breaks down at an extreme charge, by joining its anions with more holes than the parts bring or by further atoms leaving their sites, though most that have a milder charge's shape do count, as do most pairs with v_O at +2. Such states weren't searched in full. Where a note says that a state is so much lower as another defect, with its parts further apart or in a distorted cell, that is before any charge correction. A state's energy is its cell's less the perfect cell's, with its electrons exchanged at the valence band's top and no reservoir for its atoms. Its nearest atoms are in Å from its middle. An atom's moment is the spin in its share of the cell, which can be a neighbour's dangling bond's. A small v is a vacancy.", "notes_with_values_in_HSE06_unless_they_name_another_method": ["Some of these results are doubtful; see the notes after them."], "band_gap_eV": {"HSE06": 5.46, "PBE0": 6.2, "r2SCAN": 4.4}, "binding_energies": {"at_fixed_charge": [{"reaction": "N_O(+4) + Si_Al(+1) → N_O–Si_Al(+5)", "binding_eV": {"HSE06": -0.22, "PBE0": -0.23, "r2SCAN": -0.52}}, {"reaction": "N_O(+3) + Si_Al(+1) → N_O–Si_Al(+4)", "binding_eV": {"HSE06": 0.06, "PBE0": 0.07, "r2SCAN": 0.04, "r2SCAN_in_the_large_cell": 0.09}}, {"reaction": "N_O(0) + Si_Al(+1) → N_O–Si_Al(+1)", "binding_eV": {"HSE06": 0.26, "PBE0": 0.26, "r2SCAN": 0.29, "r2SCAN_in_the_large_cell": 0.27}}, {"reaction": "N_O(-1) + Si_Al(+1) → N_O–Si_Al(0)", "binding_eV": {"HSE06": 0.49, "PBE0": 0.49, "r2SCAN": 0.51, "r2SCAN_in_the_large_cell": 0.5}}], "by_fermi_level_in_HSE06": [{"fermi_level": "the valence band's top", "reaction": "N_O(+4) + Si_Al(+1) → N_O–Si_Al(+5)", "binding_eV": {"HSE06": -0.22}}, {"fermi_level": "mid-gap", "reaction": "N_O(-1) + Si_Al(+1) → N_O–Si_Al(0)", "binding_eV": {"HSE06": 0.49}}, {"fermi_level": "the conduction band's bottom", "reaction": "N_O(-1) + Si_Al(+1) → N_O–Si_Al(0)", "binding_eV": {"HSE06": 0.49}}], "between_neutral_defects_in_HSE06": {"binding_eV": {"HSE06": 4.01}, "with_their_carriers_in_the_crystal": ["Si_Al(+1)"]}, "further_apart_in_r2SCAN": {"charge": 0, "about": "Some pairings beyond nearest neighbours, on the nearest pair's kinds of site, each relaxed once at its spin, with no search. A negative energy means that it's bound more strongly.", "pairings": [{"sites_apart_Å": 4.14, "energy_above_the_nearest_pair_eV": {"r2SCAN": 0.37}}, {"sites_apart_Å": 4.34, "energy_above_the_nearest_pair_eV": {"r2SCAN": 0.35}}, {"sites_apart_Å": 4.35, "energy_above_the_nearest_pair_eV": {"r2SCAN": 0.35}}]}}, "stable_charges_in_HSE06": [5, 4, 1, 0], "charge_transition_levels": [{"transition": "(+5/+4)", "above_valence_band_eV": {"HSE06": 0.21, "PBE0": 0.58, "r2SCAN": -0.51, "r2SCAN_in_the_large_cell": -0.64}, "below_conduction_band_in_HSE06_eV": 5.25}, {"transition": "(+4/+1)", "above_valence_band_eV": {"HSE06": 1.26, "PBE0": 1.64, "r2SCAN": 0.34, "r2SCAN_in_the_large_cell": 0.39}, "below_conduction_band_in_HSE06_eV": 4.2}, {"transition": "(+1/0)", "above_valence_band_eV": {"HSE06": 1.72, "PBE0": 2.11, "r2SCAN": 1.04, "r2SCAN_in_the_large_cell": 1.03}, "below_conduction_band_in_HSE06_eV": 3.75}], "levels_of_metastable_charges_between": [{"transition": "(+4/+3)", "above_valence_band_eV": {"HSE06": 1.46, "r2SCAN": 0.49}, "below_conduction_band_in_HSE06_eV": 4.0}, {"transition": "(+3/+2)", "above_valence_band_eV": {"HSE06": 1.17, "r2SCAN": 0.09}, "below_conduction_band_in_HSE06_eV": 4.29}, {"transition": "(+2/+1)", "above_valence_band_eV": {"HSE06": 1.16, "r2SCAN": 0.43}, "below_conduction_band_in_HSE06_eV": 4.3}], "parts_alone": {"N_O": {"stable_charges_in_HSE06": [4, 3, 0, -1], "charge_transition_levels": [{"transition": "(+4/+3)", "above_valence_band_eV": {"HSE06": 0.5, "PBE0": 0.88, "r2SCAN": 0.05}, "below_conduction_band_in_HSE06_eV": 4.97}, {"transition": "(+3/0)", "above_valence_band_eV": {"HSE06": 1.33, "PBE0": 1.71, "r2SCAN": 0.42, "r2SCAN_in_the_large_cell": 0.46}, "below_conduction_band_in_HSE06_eV": 4.13}, {"transition": "(0/-1)", "above_valence_band_eV": {"HSE06": 1.95, "PBE0": 2.34, "r2SCAN": 1.26, "r2SCAN_in_the_large_cell": 1.26}, "below_conduction_band_in_HSE06_eV": 3.52}], "levels_of_metastable_charges_between": [{"transition": "(+3/+2)", "above_valence_band_eV": {"HSE06": 1.35, "PBE0": 1.72, "r2SCAN": 0.37, "r2SCAN_in_the_large_cell": 0.42}, "below_conduction_band_in_HSE06_eV": 4.12}, {"transition": "(+2/+1)", "above_valence_band_eV": {"HSE06": 1.39, "PBE0": 1.76, "r2SCAN": 0.25, "r2SCAN_in_the_large_cell": 0.31}, "below_conduction_band_in_HSE06_eV": 4.08}, {"transition": "(+1/0)", "above_valence_band_eV": {"HSE06": 1.26, "PBE0": 1.64, "r2SCAN": 0.63, "r2SCAN_in_the_large_cell": 0.63}, "below_conduction_band_in_HSE06_eV": 4.21}]}, "Si_Al": {"stable_charges_in_HSE06": [1], "charge_transition_levels": []}}, "states": [{"method": "HSE06", "charge": 5, "stable_for_fermi_levels_eV": [0.0, 0.21], "net_spin_μB": 1, "structure": "One Si lies on a 6-fold site of Al, with 5 O at 1.67 to 1.77 Å. One N lies between the sites, with 2 O at 1.30 to 1.38 Å, 1 Al at 2.02 Å and 2 La at 2.46 to 2.68 Å. A 6-fold site of O is empty, 2.11 Å from the Si and 1.57 Å from the N. Those two atoms are 3.46 Å apart. Of the host's other atoms, these have drawn apart: O–La from 2.52 to 3.45 Å and O–Al from 1.90 to 2.71 Å. Its largest moments, in μB, are 0.52 on N, 0.21 on O and 0.14 on O.", "energy_eV": {"HSE06": 81.861}, "of_which_Kumagai_Oba_correction_eV": 1.637, "nearest_atoms": ["Si 1.34 0.33 -1.22", "N -1.11 0.08 1.21", "O -1.57 0.14 2.43", "O -2.14 -0.32 0.37", "O 2.51 0.86 -2.28", "O 2.28 -0.42 0.04", "O -0.13 0.83 -2.02", "O 1.06 -1.30 -1.87", "O 1.19 1.76 -0.19", "Al -1.54 -1.90 1.16", "La -1.51 2.12 -0.11", "O -0.12 -2.22 2.07", "O -1.40 -2.76 -0.29", "La 1.33 0.30 2.29", "O -0.15 2.43 2.10", "La -1.49 -1.33 -2.31", "Al -1.47 1.93 3.36", "La 1.30 -2.97 -0.01", "O -2.82 2.43 2.13", "O -2.91 -2.32 2.05", "La 1.21 0.22 -4.45", "La 1.24 3.41 -2.22", "La 3.95 1.81 0.04", "La 3.96 -1.36 -2.20", "La -4.29 0.29 2.26"], "next_state_found": {"method": "HSE06", "higher_by_eV": {"HSE06": 0.29}, "net_spin_μB": 1, "structure": "One N lies between the sites, with 2 O at 1.31 Å, 1 Si at 1.74 Å and 3 La at 2.66 to 3.17 Å. One Si lies 0.75 Å from a 6-fold site of Al, with 3 O at 1.58 to 1.59 Å and 1 N at 1.74 Å. A 6-fold site of O is empty, 1.72 Å from the N and 2.32 Å from the Si. Those two atoms are 1.74 Å apart. Its largest moments, in μB, are 0.41 on N, 0.24 on O and 0.24 on O."}}, {"method": "HSE06", "charge": 4, "stable_for_fermi_levels_eV": [0.21, 1.26], "net_spin_μB": 0, "structure": "One N lies between the sites, with 2 O at 1.42 to 1.44 Å, 1 Si at 1.72 Å and 3 La at 2.51 to 3.22 Å. One Si lies 0.62 Å from a 6-fold site of Al, with 3 O at 1.60 Å and 1 N at 1.72 Å. A 6-fold site of O is empty, 1.55 Å from the N and 2.26 Å from the Si. Those two atoms are 1.72 Å apart.", "energy_eV": {"HSE06": 82.071}, "of_which_Kumagai_Oba_correction_eV": 1.141, "nearest_atoms": ["N -0.39 0.02 -0.69", "Si 1.16 0.42 -0.06", "O -0.56 1.19 -1.49", "O 0.16 -1.04 -1.49", "O 1.76 -0.80 0.78", "O 2.16 0.85 -1.23", "O 0.85 1.66 0.91", "Al -2.14 -1.44 1.94", "O -2.01 0.24 2.73", "La -2.22 -1.46 -1.54", "O -0.54 -1.91 2.79", "O -1.84 -2.83 0.73", "O -3.39 -0.73 0.75", "La -2.15 1.83 0.76", "La 0.68 0.21 3.13", "La 3.56 1.86 0.85", "La 0.65 -3.06 0.77", "O -3.25 0.89 -1.36", "Al -2.12 1.75 -2.58", "La 0.64 0.21 -3.73", "O -1.91 0.14 -3.56", "La 3.46 -1.43 -1.48", "La 0.70 3.44 -1.46", "Al 3.38 -1.37 1.88"], "next_state_found": {"method": "HSE06", "higher_by_eV": {"HSE06": 0.27}, "net_spin_μB": 0, "structure": "One Si lies on a 6-fold site of Al, with 5 O at 1.67 to 1.76 Å. One N lies between the sites, with 2 O at 1.43 to 1.47 Å, 1 Al at 1.83 Å and 2 La at 2.41 to 2.65 Å. A 6-fold site of O is empty, 2.12 Å from the Si and 1.55 Å from the N. Those two atoms are 3.27 Å apart. Of the host's other atoms, these have drawn apart: O–Al from 1.90 to 2.53 Å."}}, {"method": "HSE06", "charge": 3, "stable_for_fermi_levels_eV": null, "net_spin_μB": 1, "structure": "One N lies between the sites, with 1 O at 1.36 Å, 1 Si at 1.76 Å and 2 La at 2.49 to 2.54 Å. One Si lies 0.39 Å from a 6-fold site of Al, with 4 O at 1.64 to 1.81 Å and 1 N at 1.76 Å. A 6-fold site of O is empty, 1.42 Å from the N and 2.16 Å from the Si. Those two atoms are 1.76 Å apart. Its largest moments, in μB, are 0.65 on N and 0.18 on O.", "energy_eV": {"HSE06": 83.535}, "of_which_Kumagai_Oba_correction_eV": 0.638}, {"method": "HSE06", "charge": 2, "stable_for_fermi_levels_eV": null, "net_spin_μB": 0, "structure": "One Si lies on a 6-fold site of Al, with 5 O at 1.69 to 1.84 Å and 1 N at 1.83 Å. One N lies on a 6-fold site of O, with 1 O at 1.57 Å, 1 Si at 1.83 Å, 1 Al at 2.14 Å and 4 La at 2.70 to 2.84 Å. Those two atoms are 1.83 Å apart. Of the host's other atoms, these have drawn apart: Al–O from 1.90 to 2.73 Å.", "energy_eV": {"HSE06": 84.704}, "of_which_Kumagai_Oba_correction_eV": 0.277}, {"method": "HSE06", "charge": 1, "stable_for_fermi_levels_eV": [1.26, 1.72], "net_spin_μB": 1, "structure": "One N lies on a 6-fold site of O, with 1 Si at 1.84 Å, 1 Al at 2.02 Å, 2 O at 2.50 to 2.56 Å and 3 La at 2.60 to 2.73 Å. One Si lies on a 6-fold site of Al, with 5 O at 1.79 to 1.84 Å and 1 N at 1.84 Å. Those two atoms are 1.84 Å apart. Its largest moments, in μB, are 0.78 on N.", "energy_eV": {"HSE06": 85.862}, "of_which_Kumagai_Oba_correction_eV": 0.075, "nearest_atoms": ["N 0.06 0.75 0.53", "Si -0.06 -0.75 -0.53", "O -0.23 -2.19 -1.57", "O 1.11 -1.59 0.54", "O -1.24 0.19 -1.53", "O 1.32 -0.17 -1.59", "O -1.47 -1.39 0.49", "Al -0.07 2.39 1.69", "La 2.66 0.85 0.57", "O -1.49 2.96 0.58", "La -0.09 -0.72 2.80", "La -0.04 2.42 -1.63", "O 1.37 1.74 2.72", "O -1.31 1.48 2.82", "O 1.18 3.33 0.57", "La -2.77 0.82 0.60", "La -0.06 -0.72 -3.81", "La -0.08 -3.84 0.59", "La -2.77 -2.29 -1.61", "La 2.64 -2.29 -1.62"]}, {"method": "HSE06", "charge": 0, "stable_for_fermi_levels_eV": [1.72, 5.46], "net_spin_μB": 0, "structure": "One N lies on a 6-fold site of O, with 1 Si at 1.79 Å, 1 Al at 1.95 Å and 4 La at 2.50 to 2.78 Å. One Si lies on a 6-fold site of Al, with 1 N at 1.79 Å and 5 O at 1.84 to 1.85 Å. Those two atoms are 1.79 Å apart.", "energy_eV": {"HSE06": 87.579}, "of_which_Kumagai_Oba_correction_eV": 0, "nearest_atoms": ["N 0.60 -0.43 0.52", "Si -0.60 0.43 -0.52", "O -0.83 -1.03 -1.62", "O -2.03 -0.13 0.49", "O 0.71 1.07 -1.63", "O -0.48 1.97 0.48", "O -1.82 1.33 -1.58", "Al 2.04 -1.10 1.64", "La -0.59 -2.62 0.57", "La 2.05 -1.09 -1.58", "La -0.58 0.43 2.71", "O 1.92 0.42 2.79", "La 2.05 1.94 0.57", "O 3.37 -0.18 0.60", "O 0.83 -2.06 2.76", "O 2.27 -2.67 0.57", "La -0.62 0.45 -3.82", "La -0.62 3.54 -1.63", "La -3.31 -1.11 -1.63", "La -3.30 2.01 0.56"]}], "search": {"charges_tried": [-2, -1, 0, 1, 2, 3, 4, 5, 6, 7, 8], "r2SCAN_relaxations_in_the_small_cell": 532, "r2SCAN_relaxations_in_the_main_cell": 45, "HSE06_relaxations": 19}, "host_crystal": {"lattice": "relaxed in r²SCAN", "primitive_cell_Å": ["-2.6840 1.5496 4.3700", "-2.6840 -1.5496 -4.3700", "0.0000 -3.0992 4.3700"], "atoms_Å": ["La -2.6840 -1.5496 -1.0925", "La -2.6840 -1.5496 5.4625", "Al 0.0000 0.0000 0.0000", "Al -2.6840 -1.5496 2.1850", "O -2.8458 0.0000 3.2775", "O -2.5221 -3.0992 1.0925", "O -3.9450 -2.4646 3.2775", "O -1.4229 -0.6346 1.0925", "O -1.2610 -2.1842 3.2775", "O -4.1069 -0.9150 1.0925"], "static_permittivity_in_r2SCAN_xx_yy_zz": [25.7, 25.7, 28.8], "supercells": {"small": {"atoms": 80, "nearest_image_Å": 10.7}, "main": {"atoms": 160, "nearest_image_Å": 13.1, "matrix": [[-1, 1, -1], [-1, 1, 3], [3, 1, -1]], "k_point": [0.23, -0.23, -0.25]}, "large": {"atoms": 330, "nearest_image_Å": 16.1}}}, "notes_on_the_results": {"notes_with_values_in_HSE06_unless_they_name_another_method": ["N_O–Si_Al(+5) was, in r²SCAN, 0.41 eV lower in a cell that had distorted as a whole, which isn't counted.", "N_O–Si_Al(+5) fits a point charge poorly, so its correction may be off by 0.2 eV, by a rough estimate.", "N_O(+4) was, in HSE06, 0.27 eV lower in a cell that had distorted as a whole, which isn't counted."]}, "run_times": ["search of many r²SCAN relaxations, four at a time, in the small cell, 14 runs (80 atoms): 549 to 2,410 s each on 16 vCPUs (AMD EPYC).", "r²SCAN relaxation, in the main cell, 50 runs: 46 to 354 s each on 8 vCPUs (AMD EPYC, Intel Xeon).", "HSE06 band edges, in the primitive cell (10 atoms): 12 s on 32 vCPUs (AMD EPYC).", "r²SCAN band edges, in the primitive cell, 2 runs (10 atoms): 6 to 11 s each on 32 vCPUs (AMD EPYC).", "HSE06 relaxation, in the main cell, 20 runs: 6 to 20 s each on one H100.", "r²SCAN relaxation, in the large cell, 5 runs: 5 to 19 s each on one H100.", "PBE0 relaxation, in the main cell, 5 runs: 6 to 11 s each on one H100.", "PBE0 band edges, in the primitive cell (10 atoms): 12 s on 32 vCPUs (AMD EPYC).", "HSE06 band edges, in the primitive cell (10 atoms): 35 s on 16 vCPUs (Intel Xeon).", "PBE0 band edges, in the primitive cell (10 atoms): 26 s on 16 vCPUs (Intel Xeon)."]}